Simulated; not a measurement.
{"reaction": "BiMe2Cl → BiMe2 + Cl", "what": "Loss of Cl from chlorodimethylbismuth as a radical, in the gas", "ligands": {"Me": "methyl"}, "about": "Each species is calculated as one uncharged molecule in vacuum, in its lowest form found, whatever its form in a real solid, liquid or vapour. Molecules are chosen to fill series, and some have never been made.", "series": ["Loss of Cl from MMe2Cl as a radical, in the gas", "Loss of X from BiMe2X as a radical, in the gas", "Loss of Cl from BiClZ2 as a radical, in the gas"], "method": {"program": "The DFT code, in Gaussian basis sets, with all electrons and scalar relativity (X2C).", "structures": "Shapes, conformers and spins were searched with the learned potential OrbMol-v2. The lowest few of each spin were then relaxed in PBE0-D3(BJ), which also gave the harmonic vibrations. That used x2c-TZVPPall on C and H, and the energies' basis on other atoms.", "energies": "Single points on those structures, each with a search for lower electronic states, in x2c-TZVPPall (quadruple zeta from K on) with added diffuse functions, and with no counterpoise correction. Open shells are unrestricted, and so is a singlet where that lowers it. Each species has the spin that is lowest in ωB97M-V, which is the main method. ωB97M(2) is a double hybrid.", "CCSD(T)": "On restricted Hartree–Fock orbitals, in x2c-TZVPPall, plus MP2's change on going to x2c-QZVPPall with added diffuse functions. Hf to Hg instead have cc-pwCVTZ-PP and cc-pwCVQZ-PP, with core potentials. The valence is correlated, with any shells just under it, and the rest is frozen. It isn't extrapolated to a complete basis.", "thermal_terms": "An ideal gas at 1 bar, of rigid rotors with PBE0-D3(BJ)'s unscaled harmonic vibrations. The entropy of modes under about 100 cm⁻¹ is damped by Grimme's formula. Only one conformer counts, so entropies and free energies of floppy molecules are rough. All the methods share these terms, and the spin–orbit shift.", "charges_and_bond_orders": "Intrinsic charges and spin populations come from the DFT code's own form of intrinsic atomic orbitals, and bond orders are Wiberg–Mayer indices in similar orbitals.", "spin_orbit_coupling": "Its shift is that of self-consistent two-component PBE0, in a triple-zeta basis with spin–orbit core potentials on heavy atoms. A light degenerate radical has its first-order lowering instead, and a free F, Cl or Br atom has its hydride's shift plus that lowering (an atom's from the DFT code's built-in PBE atom)."}, "check_against_measurements": "This reaction counts as unchecked, as the check had too few cases like it. On 36 measured main-group bond enthalpies (nearly all to H, halogens or alkyls, and none of them to Ga or In), ωB97M-V is off by a mean of 10 kJ/mol (3.1%), and passes the marks that were set beforehand.", "check_of_the_search": "Of 139 random reactions that were searched again, with 2.5 times the effort and other random starts, 0 of 263 species and 2 of 32 saddles came out over 4 kJ/mol lower. The largest fall in a barrier was 41 kJ/mol (13%). The reaction enthalpies moved by a mean of 0.1 kJ/mol (0.04%). That leaves out 1 whose repeat hadn't ended.", "products_less_reactants": {"enthalpy_at_298_K_kJ_per_mol": {"ωB97M-V": 327.9, "PBE0-D3(BJ)": 329.4, "r²SCAN-D4": 330.5, "ωB97M(2)": 327.0, "CCSD(T)": 320.0}, "agreement": "The 5 values agree on its sign. They span 10 kJ/mol, or 3% of ωB97M-V's.", "its_parts_kJ_per_mol": {"ωB97M-V electronic energy": 341.9, "spin–orbit shift": -11.4, "PBE0-D3(BJ) zero-point energy": -4.5, "heating to 298 K": 1.9}, "PBE0-D3(BJ)_entropy_at_298_K_J_per_mol_K": 126, "ωB97M-V_Gibbs_energy_at_1_bar_kJ_per_mol": {"298 K": 290, "500 K": 265, "700 K": 239}, "D3(BJ)_dispersion's_part_of_PBE0's_value_kJ_per_mol": 6.8}, "the_broken_bond_in_PBE0-D3(BJ)": {"ligand": "Cl", "distances_Å": {"Bi–Cl": 2.463}, "bond_order": 0.79, "relaxed_force_constant_N_per_m": 182, "ligand's_intrinsic_charge_e": -0.45, "ligand's_Bader_charge_e": -0.58, "electronic_energy_to_part_the_unrelaxed_fragments_kJ_per_mol": 344, "their_relaxation_afterwards_kJ_per_mol": {"the rest": -1, "the ligand": 0}}, "ceilings_on_the_rate": {"method": "A rough ceiling, as no path was searched: the equilibrium constant, times the rate at which the two products would rejoin if every collision of hard spheres 5 Å across did so, and at most kT/h. A barrier to rejoining, a change of spin or the need to line up makes the real rate lower, perhaps by powers of ten. It's the forward rate alone, in the high-pressure limit, so a small molecule at a reactor's pressure can be far slower, and a surface far faster. The rates aren't checked against measurements, and an error of 10 kJ/mol changes one 8-fold at 300 °C. The methods share their entropies, whose error can be tenfold too, and isn't in the spread.", "200 °C": {"log10_of_the_rate_per_s": {"ωB97M-V": -19.8, "PBE0-D3(BJ)": -19.9, "r²SCAN-D4": -20.1, "ωB97M(2)": -19.7, "CCSD(T)": -18.9}, "spread_across_methods_in_powers_of_ten": 1.2, "in_ωB97M-V": {"set_by": "the products' parting", "ΔH_kJ_per_mol": 328, "log10_of_the_prefactor_of_exp(−ΔH/RT)_per_s": 16.4}}, "300 °C": {"log10_of_the_rate_per_s": {"ωB97M-V": -13.5, "PBE0-D3(BJ)": -13.6, "r²SCAN-D4": -13.7, "ωB97M(2)": -13.4, "CCSD(T)": -12.8}, "spread_across_methods_in_powers_of_ten": 1.0, "in_ωB97M-V": {"set_by": "the products' parting", "ΔH_kJ_per_mol": 328, "log10_of_the_prefactor_of_exp(−ΔH/RT)_per_s": 16.4}}, "400 °C": {"log10_of_the_rate_per_s": {"ωB97M-V": -9.1, "PBE0-D3(BJ)": -9.2, "r²SCAN-D4": -9.3, "ωB97M(2)": -9.0, "CCSD(T)": -8.4}, "spread_across_methods_in_powers_of_ten": 0.8, "in_ωB97M-V": {"set_by": "the products' parting", "ΔH_kJ_per_mol": 328, "log10_of_the_prefactor_of_exp(−ΔH/RT)_per_s": 16.4}}}, "species": [{"species": "BiMe2Cl", "name": "chlorodimethylbismuth", "formula": "C2H6BiCl", "spin": "singlet", "starts_relaxed": {"by the learned potential": 16, "by DFT, until clearly higher": 1}, "in_PBE0-D3(BJ)": {"bonds_to_the_centre": [{"ligand": "Me", "count": 2, "distances_Å": {"Bi–C": 2.239}, "bond_order": 0.95, "relaxed_force_constant_N_per_m": 187, "ligand's_intrinsic_charge_e": -0.22}, {"ligand": "Cl", "count": 1, "distances_Å": {"Bi–Cl": 2.463}, "bond_order": 0.79, "relaxed_force_constant_N_per_m": 182, "ligand's_intrinsic_charge_e": -0.45}], "angles_degrees": {"C–Bi–C": [93], "C–Bi–Cl": [94]}, "centre's_charge_e": {"intrinsic": 0.89, "Bader": 1.15}, "dipole_moment_D": 3.56, "highest_filled_level_eV": -7.16, "orbital_gap_eV": 5.76, "zero_point_energy_kJ_per_mol": 190.7, "entropy_at_298_K_J_per_mol_K": 372, "strongest_harmonic_infrared_bands_[cm⁻¹,km/mol]": [[319, 44], [485, 38], [808, 12], [1455, 12], [3062, 17]], "atoms_Å": "Bi 0.000 0.000 0.000; C -1.864 0.535 1.118; H -1.654 0.456 2.183; H -2.662 -0.152 0.841; H -2.149 1.557 0.865; C 1.254 1.395 1.223; H 1.030 1.216 2.272; H 1.005 2.422 0.953; H 2.307 1.205 1.026; Cl 0.489 -1.949 1.424"}}, {"species": "BiMe2", "name": "dimethylbismuth", "formula": "C2H6Bi", "spin": "doublet", "⟨S²⟩_in_ωB97M-V": 0.753, "starts_relaxed": {"by the learned potential": 16, "by DFT, until clearly higher": 1}, "in_PBE0-D3(BJ)": {"bonds_to_the_centre": [{"ligand": "Me", "count": 2, "distances_Å": {"Bi–C": 2.253}, "bond_order": 0.97, "relaxed_force_constant_N_per_m": 180, "ligand's_intrinsic_charge_e": -0.23}], "angles_degrees": {"C–Bi–C": [92]}, "centre's_charge_e": {"intrinsic": 0.46, "Bader": 0.62}, "centre's_intrinsic_spin_population": 1.03, "dipole_moment_D": 0.12, "highest_filled_level_eV": -5.34, "orbital_gap_eV": 3.03, "zero_point_energy_kJ_per_mol": 186.1, "entropy_at_298_K_J_per_mol_K": 333, "strongest_harmonic_infrared_bands_[cm⁻¹,km/mol]": [[478, 44], [803, 18], [1453, 11], [3060, 27], [3169, 14]], "atoms_Å": "Bi 0.000 0.000 0.000; C 0.480 -0.952 -1.985; H -0.381 -0.852 -2.646; H 0.712 -2.006 -1.841; H 1.336 -0.442 -2.425; C -0.292 2.024 -0.948; H -1.078 1.960 -1.699; H 0.639 2.332 -1.423; H -0.571 2.747 -0.183"}}, {"species": "Cl", "name": "chlorine atom", "formula": "Cl", "smiles": "[Cl]", "spin": "doublet", "⟨S²⟩_in_ωB97M-V": 0.752}], "run_times": ["search over shapes, conformers and spins, with the learned potential OrbMol-v2, 2 runs (9 to 10 atoms): 22 to 30 s each on 4 vCPUs (AMD EPYC).", "PBE0-D3(BJ) relaxations and vibrations, in the DFT code, 3 runs (1 to 10 atoms): 5 to 175 s each on 4 vCPUs (AMD EPYC, Intel Xeon).", "single points in four functionals, with PBE0's charges and bond orders, in the DFT code, 3 runs (1 to 10 atoms): 7 to 124 s each on 4 vCPUs (AMD EPYC, Intel Xeon).", "PBE0 single points without and with spin–orbit coupling, in the DFT code, 3 runs (2 to 10 atoms): 3 to 11 s each on 4 vCPUs (AMD EPYC).", "CCSD(T) in a triple-zeta basis, and MP2 in a quadruple-zeta one, in the DFT code, 2 runs (9 to 10 atoms): 41 to 61 s each on 16 vCPUs (AMD EPYC, Intel Xeon).", "CCSD(T) in a triple-zeta basis, and MP2 in a quadruple-zeta one, in the DFT code (1 atoms): 4 s on 4 vCPUs (AMD EPYC).", "PBE0-D3(BJ) single points of the two unrelaxed fragments, in the DFT code (9 atoms): 8 s on 4 vCPUs (AMD EPYC)."]}